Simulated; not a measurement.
{"material": "Fd-3m YPt₂(100) on Pm-3m Ni₃Si(100)", "family": "joints between two conductors", "design": {"substrate": "Ni3Si", "film": "YPt2", "fit": 1}, "method": "One abrupt interface between two stoichiometric slabs in vacuum, at 0 K, with the film strained to the substrate. Indices are on the axes of each space group's standard setting. Each crystal was relaxed beforehand in r²SCAN+rVV10 in VASP. The learned potential PET-MAD ranked its faces and endings, and with D3 chose the arrangement, and but for magnetic metals and some other magnets set the film's thinning and inner displacements and each slab's far face, which DFT holds as they are. r²SCAN+rVV10 in our DFT code (PAW, 480 eV, dipole correction) relaxed up to 6 Å on each side of the interface, and the same atoms of each slab alone, for up to three pairs of endings. The values are those of the pair with the highest work of separation less the cost of its two cuts, which is the potential's less what the bare slabs gain in DFT.", "check_against_measurements": {"summary": "The works were compared with published values for 30 pairs. The 6 pairs of solid elements, whose values rest on estimated surface energies, were 0.27 J/m² off (root mean square), but the 24 of a metal on a carbide, nitride or boride, mostly measured as liquid drops and then raised by 28% (the median by which the solid metals' calculated surface energies exceed their liquids' measured surface tensions), were 1.3 J/m² too high on average, and their differences hardly beat predicting none (1.15 against 1.26 J/m²). The work functions of 41 faces, nearly all of elements, were 0.31 eV off, and 0.11 eV too low on average. Works between other compounds, and the distance, are unchecked. About a fifth of the library was added after this comparison: most of its magnets, ordered alloys and semimetals, every crystal of over 24 atoms, and those with Pr, Nd or a noble gas.", "properties": {"work of separation": {"bar": "missed, with an error in a change of 1.18 J/m², against a bar of 0.45 and 1.44 for predicting no change", "least_change_taken_as_resolved": "1.45 J/m²"}, "contact potential": {"bar": "missed, with an error in a change of 0.41 eV, against a bar of 0.30 and 0.82 for predicting no change", "least_change_taken_as_resolved": "0.45 eV"}}}, "warnings": ["Nothing tests how far the two crystals would react in time, or whether this interface could be grown. Other faces, endings or oxygen contents can give very different values."], "substrate": {"formula": "Ni3Si", "space_group": "Pm-3m", "lattice_lengths_A": [3.458, 3.458, 3.458], "face": "(100)", "cells_in_the_ending": 1, "outer_planes_before_relaxing": "Ni₂, NiSi at 1.7 Å", "on_the_relaxed_bare_face": "each element's outermost atom lies at a depth of 0.0 Å for Ni and 1.6 Å for Si", "bare_work_function_eV": 5.04}, "film": {"formula": "YPt2", "space_group": "Fd-3m", "lattice_lengths_A": [7.633, 7.633, 7.633], "face": "(100)", "cells_in_the_ending": 1, "outer_planes_before_relaxing": "Pt₂, Y at 1.0 Å, Pt₂ at 1.9 Å, Y at 2.9 Å", "on_the_relaxed_bare_face": "each element's outermost atom lies at a depth of 0.0 Å for Pt and 0.6 Å for Y", "note": "The lattice lengths are the unstrained crystal's, and the bare levels the strained film's.", "bare_work_function_eV": 4.42}, "fit": "2 cells of YPt₂(100) on 5 of Ni₃Si(100), with [010] along [012], in 59.8 Å² and 122 atoms; the film is strained by +1.3% and +1.3% in the plane and −1.2% along its normal", "values": {"work_of_separation_J_per_m2": 3.78, "shortest_distance_across_A": 2.47, "contact_potential_eV": -0.62}, "standard_errors": {}, "definitions": {"work_of_separation_J_per_m2": "The energy to part the interface into two relaxed slabs, with the film still strained.", "shortest_distance_across_A": "The shortest distance between an atom of the substrate and one of the film.", "contact_potential_eV": "The film's work function less the substrate's, on the bare faces that join."}, "search": ["the learned potential PET-MAD, with D3's dispersion, relaxed 48 placings of 6 pairs of endings, and has a work of separation of 3.83 J/m² for this one", "Ni₃Si ends, before relaxing and in one cell of its face, in Ni₂, NiSi at 1.7 Å", "YPt₂ ends, before relaxing and in one cell of its face, in Pt₂, Y at 1.0 Å, Pt₂ at 1.9 Å, Y at 2.9 Å"], "other_endings": ["in the same DFT with YPt₂ ending in Y, Pt₂ at 1.0 Å, Y at 1.9 Å, Pt₂ at 2.9 Å, which ranks 0.15 J/m² behind: contact potential −1.94 eV and work of separation 3.60 J/m², with a bare work function of 3.11 eV for YPt₂ and Y–Ni nearest across (its joined cell's furthest atom, of Y, moved 0.81 Å)", "in the same DFT with Ni₃Si ending in NiSi, Ni₂ at 1.7 Å, which ranks 0.33 J/m² behind: contact potential −0.06 eV and work of separation 3.43 J/m², with a bare work function of 4.49 eV for Ni₃Si and Pt–Si nearest across (its joined cell's furthest atom, of Ni, moved 0.27 Å)"], "bonding": "shortest distance across 2.47 Å (Pt–Ni, the film's atom first); contacts within 1.17 times their covalent radii and 0.7 Å of both atoms' shortest: Pt–Ni 26.8 per nm² at 2.47–2.82 Å, Y–Ni 13.4 per nm² at 2.91–3.00 Å", "structure": {"cell_A": [[3.458, 6.916, 0.0], [-6.916, 3.458, 0.0], [0.0, 0.0, 40.32]], "symbols": "Ni Si Ni Ni Ni Si Ni Ni Ni Si Ni Ni Ni Si Ni Ni Ni Si Ni Ni Ni Si Ni Ni Ni Si Ni Ni Ni Si Ni Ni Ni Si Ni Ni Ni Si Ni Ni Ni Si Ni Ni Ni Si Ni Ni Ni Si Ni Ni Ni Si Ni Ni Ni Si Ni Ni Ni Si Ni Ni Ni Si Ni Ni Ni Si Ni Ni Ni Si Ni Ni Ni Si Ni Ni Y Pt Pt Y Pt Pt Y Pt Pt Y Pt Pt Y Pt Pt Y Pt Pt Y Pt Pt Y Pt Pt Y Pt Pt Y Pt Pt Y Pt Pt Y Pt Pt Y Pt Pt Y Pt Pt", "substrate_atoms": 80, "positions_from_the_learned_potential_A": [[-1.73, 5.19, 7.26], [-3.46, 3.46, 7.4], [-3.46, 5.19, 9.01], [-1.73, 3.46, 9.01], [-1.73, 5.19, 10.74], [-3.46, 3.46, 10.76], [-3.46, 5.19, 12.46], [-1.73, 3.46, 12.46], [-1.73, 5.19, 14.19], [-3.46, 3.46, 14.19], [-3.46, 5.19, 15.9], [-1.73, 3.46, 15.91], [-1.76, 5.21, 17.59], [-3.44, 3.45, 17.64], [-3.44, 5.24, 19.32], [-1.75, 3.42, 19.3], [-1.73, 8.65, 7.26], [-3.46, 6.92, 7.4], [-3.46, 8.65, 9.01], [-1.73, 6.92, 9.01], [-1.73, 8.65, 10.74], [-3.46, 6.92, 10.76], [-3.46, 8.64, 12.46], [-1.73, 6.92, 12.46], [-1.73, 8.64, 14.19], [-3.46, 6.92, 14.19], [-3.45, 8.64, 15.9], [-1.73, 6.91, 15.89], [-1.75, 8.58, 17.62], [-3.46, 6.91, 17.67], [-3.48, 8.59, 19.31], [-1.69, 6.91, 19.38], [-5.19, 5.19, 7.26], [0.0, 0.0, 7.4], [-0.0, 1.73, 9.01], [-5.19, 3.46, 9.01], [-5.19, 5.19, 10.74], [-6.91, 3.46, 10.76], [-0.0, 1.73, 12.46], [-5.19, 3.46, 12.46], [-5.19, 5.19, 14.19], [0.0, 0.0, 14.19], [0.0, 1.73, 15.91], [-5.19, 3.46, 15.94], [-5.17, 5.25, 17.62], [3.44, 6.92, 17.63], [0.03, 1.71, 19.35], [-5.19, 3.46, 19.15], [1.73, 5.19, 7.26], [0.0, 3.46, 7.4], [-0.0, 5.19, 9.01], [1.73, 3.46, 9.01], [1.73, 5.19, 10.74], [0.0, 3.46, 10.76], [0.0, 5.19, 12.46], [1.73, 3.46, 12.46], [1.73, 5.19, 14.19], [-0.0, 3.46, 14.19], [-0.0, 5.19, 15.92], [1.73, 3.46, 15.89], [1.76, 5.17, 17.59], [-0.01, 3.43, 17.67], [0.0, 5.19, 19.17], [1.69, 3.47, 19.38], [-1.73, 1.73, 7.26], [0.0, 6.92, 7.4], [-3.46, 1.73, 9.01], [1.73, 6.92, 9.01], [-1.73, 1.73, 10.74], [0.0, 6.92, 10.76], [0.0, 8.64, 12.46], [1.73, 6.92, 12.46], [-1.73, 1.73, 14.19], [-0.0, 6.92, 14.19], [-0.0, 8.64, 15.91], [1.72, 6.91, 15.91], [-1.73, 1.73, 17.62], [0.01, 6.95, 17.67], [-3.49, 1.75, 19.35], [1.76, 6.96, 19.3], [-5.18, 3.45, 33.06], [-2.23, 7.31, 32.32], [-4.67, 6.52, 32.32], [-2.59, 4.32, 31.28], [-1.3, 9.07, 30.5], [-5.61, 4.76, 30.49], [-3.45, 6.92, 29.51], [-3.88, 3.88, 28.59], [-1.28, 4.76, 28.59], [0.88, 2.59, 27.67], [-3.01, 5.62, 26.72], [-2.15, 3.02, 26.72], [-5.16, 3.46, 25.75], [-2.08, 7.3, 24.9], [-4.71, 6.56, 24.82], [-2.58, 4.32, 23.87], [-1.4, 9.05, 23.05], [-5.5, 4.77, 23.05], [-3.46, 6.91, 21.74], [-3.79, 3.71, 21.23], [-1.41, 4.95, 21.21], [0.01, 5.18, 33.06], [-0.5, 2.12, 32.32], [0.52, 8.25, 32.32], [2.6, 6.05, 31.28], [0.43, 3.89, 30.5], [-0.42, 6.49, 30.49], [-1.72, 1.73, 29.51], [1.31, 5.61, 28.59], [-3.01, 9.94, 28.59], [-0.85, 7.78, 27.67], [2.17, 7.34, 26.72], [-3.88, 8.21, 26.72], [0.02, 5.18, 25.75], [-0.36, 2.12, 24.91], [0.47, 8.28, 24.83], [2.61, 6.06, 23.87], [0.3, 3.86, 23.03], [-0.3, 6.5, 23.04], [-1.71, 1.74, 21.73], [1.41, 5.43, 21.21], [-3.12, 10.11, 21.23]], "relaxed_positions_A": [[-1.73, 5.19, 7.26], [-3.46, 3.46, 7.4], [-3.46, 5.19, 9.01], [-1.73, 3.46, 9.01], [-1.73, 5.19, 10.74], [-3.46, 3.46, 10.76], [-3.46, 5.19, 12.46], [-1.73, 3.46, 12.46], [-1.73, 5.19, 14.19], [-3.46, 3.46, 14.19], [-3.46, 5.19, 15.9], [-1.72, 3.45, 15.91], [-1.77, 5.18, 17.6], [-3.45, 3.45, 17.64], [-3.46, 5.24, 19.35], [-1.78, 3.42, 19.32], [-1.73, 8.65, 7.26], [-3.46, 6.92, 7.4], [-3.46, 8.65, 9.01], [-1.73, 6.92, 9.01], [-1.73, 8.65, 10.74], [-3.46, 6.92, 10.76], [-3.46, 8.64, 12.46], [-1.73, 6.92, 12.46], [-1.73, 8.64, 14.19], [-3.46, 6.92, 14.19], [-3.45, 8.64, 15.9], [-1.72, 6.92, 15.91], [-1.76, 8.6, 17.63], [-3.46, 6.92, 17.68], [-3.46, 8.59, 19.35], [-1.71, 6.89, 19.38], [-5.19, 5.19, 7.26], [0.0, 0.0, 7.4], [-0.0, 1.73, 9.01], [-5.19, 3.46, 9.01], [-5.19, 5.19, 10.74], [-6.91, 3.46, 10.76], [0.0, 1.73, 12.46], [-5.19, 3.46, 12.46], [-5.19, 5.19, 14.19], [0.0, 0.0, 14.19], [0.0, 1.72, 15.93], [-5.19, 3.46, 15.94], [-5.16, 5.23, 17.63], [3.45, 6.93, 17.64], [0.04, 1.73, 19.37], [-5.19, 3.46, 19.2], [1.73, 5.19, 7.26], [0.0, 3.46, 7.4], [-0.0, 5.19, 9.01], [1.73, 3.46, 9.01], [1.73, 5.19, 10.74], [0.0, 3.46, 10.76], [0.0, 5.19, 12.46], [1.73, 3.46, 12.46], [1.73, 5.19, 14.19], [0.0, 3.46, 14.19], [0.0, 5.19, 15.94], [1.72, 3.46, 15.91], [1.77, 5.19, 17.6], [0.0, 3.42, 17.67], [0.0, 5.19, 19.17], [1.71, 3.48, 19.38], [-1.73, 1.73, 7.26], [0.0, 6.92, 7.4], [-3.46, 1.73, 9.01], [1.73, 6.92, 9.01], [-1.73, 1.73, 10.74], [0.0, 6.92, 10.76], [0.0, 8.64, 12.46], [1.73, 6.92, 12.46], [-1.73, 1.73, 14.19], [0.0, 6.92, 14.19], [-0.0, 8.65, 15.93], [1.72, 6.92, 15.91], [-1.73, 1.73, 17.65], [0.0, 6.95, 17.67], [-3.5, 1.73, 19.37], [1.78, 6.95, 19.32], [-5.18, 3.45, 33.1], [-2.23, 7.31, 32.37], [-4.67, 6.52, 32.36], [-2.59, 4.33, 31.32], [-1.3, 9.08, 30.54], [-5.61, 4.76, 30.54], [-3.45, 6.92, 29.55], [-3.88, 3.89, 28.64], [-1.28, 4.76, 28.64], [0.87, 2.59, 27.71], [-3.02, 5.62, 26.77], [-2.15, 3.02, 26.77], [-5.17, 3.46, 25.77], [-2.11, 7.31, 24.92], [-4.74, 6.53, 24.89], [-2.59, 4.35, 23.9], [-1.38, 9.05, 23.08], [-5.52, 4.77, 23.08], [-3.45, 6.92, 21.73], [-3.77, 3.72, 21.26], [-1.38, 4.94, 21.23], [0.01, 5.18, 33.1], [-0.5, 2.12, 32.37], [0.52, 8.25, 32.36], [2.6, 6.05, 31.32], [0.43, 3.89, 30.54], [-0.42, 6.49, 30.54], [-1.72, 1.73, 29.55], [1.31, 5.62, 28.64], [-3.01, 9.95, 28.64], [-0.85, 7.78, 27.71], [2.17, 7.35, 26.77], [-3.88, 8.21, 26.77], [0.01, 5.18, 25.78], [-0.38, 2.12, 24.93], [0.45, 8.27, 24.89], [2.61, 6.03, 23.9], [0.31, 3.88, 23.09], [-0.29, 6.49, 23.1], [-1.72, 1.73, 21.78], [1.39, 5.43, 21.23], [-3.13, 10.11, 21.27]], "largest_force_eV_per_A": 0.013}, "run_times": ["structure search with the learned potential PET-MAD and D3 (122 atoms): 253 s on 16 vCPUs (Intel Xeon).", "r²SCAN+rVV10 relaxation of a slab in our DFT code, 7 runs (42 to 122 atoms): 62 to 278 s each on 16 vCPUs (AMD EPYC, Intel Xeon).", "r²SCAN+rVV10 single point of a slab in our DFT code, 7 runs (42 to 122 atoms): 32 to 350 s each on 16 vCPUs (AMD EPYC, Intel Xeon)."]}